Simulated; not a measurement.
{"formula": "La2W2O9", "space_group": "P-1", "property": "point defect", "of": {"defect": "W on La's site", "site": ["La", "2i", 0.124, 0.4123, 0.2708]}, "method": {"name": "HSE06 supercell at one k-point, with the atoms held where r²SCAN left them after a search in PBEsol, and corrected for its size", "program": "VASP 6.6.1, with our DFT code for the band gap and the permittivities, and pydefect 0.10.1 for the correction", "known_error": "This sort of defect wasn't checked systematically, but donors' levels deeper than 0.1 eV were 0.3 eV from measured ones on average, and anion vacancies' 0.5 eV."}, "notes": ["Where W has a partly filled d or f shell, its levels are less sure, since its structures and spins are r²SCAN's, and a hybrid too can misplace such a shell.", "The remaining notes are on the crystal's structure and ground state.", "In a wide-gap oxide of Ti, V, Nb, Ta, Mo or W, the gap in r²SCAN is typically 0 to 15% below the measured edge of absorption, by our tests."], "caution": "Some of these results are doubtful; see the notes after them.", "structure": {"cell": {"a": 7.048, "b": 7.292, "c": 7.304, "alpha": 70.42, "beta": 83.41, "gamma": 84.98}, "sites": [["La", "2i", 0.124, 0.4123, 0.2708], ["La", "2i", 0.3427, 0.8486, 0.742], ["W", "2i", 0.2219, 0.9385, 0.2711], ["W", "2i", 0.3435, 0.3543, 0.7971], ["O", "2i", 0.0091, 0.0955, 0.2288], ["O", "2i", 0.1581, 0.7459, 0.4909], ["O", "2i", 0.1545, 0.354, 0.65], ["O", "2i", 0.1818, 0.5282, 0.9038], ["O", "2i", 0.2275, 0.8181, 0.0887], ["O", "2i", 0.3127, 0.0899, 0.4166], ["O", "2i", 0.3564, 0.1973, 0.0544], ["O", "2i", 0.4786, 0.4649, 0.292], ["O", "2i", 0.4873, 0.1542, 0.7233]], "relaxed_in": "r²SCAN", "starting_structure": "a measured one from the Crystallography Open Database"}, "values": {"host_band_gap_eV": 4.49, "stable_charges": null, "transition_levels": [{"charges": "+3/+2", "above_valence_band_eV": 3.15, "below_conduction_band_eV": 1.34}, {"charges": "+2/-1", "above_valence_band_eV": null, "below_conduction_band_eV": null}, {"charges": "-1/-2", "above_valence_band_eV": 3.96, "below_conduction_band_eV": 0.53}]}, "ground_state": {"method": "r²SCAN", "program": "our DFT code", "energy_above_hull_meV_per_atom": 0, "magnetic_order": "none"}, "notes_on_the_results": {"notes": ["Charges from +3 to −3 were calculated, in a supercell of 78 atoms whose images lie 9.7 Å apart. There, at one mean-value k-point, away from Γ, VASP relaxed 30 defect structures with PBEsol, and then, with r²SCAN, the best at each charge that the defect held. A relaxation stops, often at its first step in the second functional, once it is predicted to gain under 4 meV more in the first or 8 meV in the second, and that gain is counted. One that runs out of steps may have up to 50 meV left. The size correction (after Kumagai and Oba) uses a static permittivity of 15 to 39 by axis. Of two sites it is on the one that is lowest at a charge of +3, by 0.16 eV in PBEsol. Its other charges were started only there, and on another site its levels may differ.", "VASP then ran HSE06 on seven of the defect's structures and on the perfect cell, with the atoms held. Those are the states that were stable in r²SCAN or might become so, and the hybrid hasn't tested any other charge. The valence-band top is the perfect cell's highest level, moved by r²SCAN's step from its k-point to the true top, and the gap of 4.5 eV is HSE06's by our DFT code. These values leave out spin–orbit coupling, which narrows the ground state's gap by 0.02 eV.", "The study in r²SCAN has these doubts. The closed shell at a charge of +1 came out unstable beside a stable open one, from whose structure it wasn't started. So a lower form or spin of it may have been missed, and its energy and levels aren't settled. The hybrid ran only on its structures, so a level beside a charge of +1 isn't settled here either.", "As the Fermi level rises through the gap, the defect's charge seems to go from +3 to +2, then −1, then −2. (+3/+2) lies 3.15 eV above the valence-band top and 1.34 eV below the conduction-band bottom. (+2/−1) isn't settled, and came out 3.77 eV above the valence-band top and 0.71 eV below the conduction-band bottom. It takes more than one electron at once (negative U), and there the charge +1 lies 0.45 eV higher and 0 lies 0.32 eV higher. (−1/−2) lies 3.96 eV above the valence-band top and 0.53 eV below the conduction-band bottom.", "Counting from the valence-band top, the study from r²SCAN's energies, in the same gap, has (+3/+2) at 3.23 eV; (+2/−1) at 3.73 eV; (−1/−2) at 3.90 eV. Not all of that study's levels are settled.", "At a charge of +3, it has 5 O at 1.69 to 1.99 Å, where La had 10 O at 2.52 to 2.93 Å (of which 5 O are now 3.19 to 4.38 Å away), and lies 1.2 Å off the site, and one O atom has moved 2.2 Å towards the defect's site. At a charge of +2, with one unpaired electron and 79% of the atoms' spin on one W, it has 5 O at 1.70 to 2.02 Å, where La had 10 O at 2.52 to 2.93 Å (of which 5 O are now 3.16 to 4.31 Å away), and lies 1.1 Å off the site, and one O atom has moved 2.1 Å towards the defect's site. At a charge of −1, it has 5 O at 1.96 to 2.22 Å and 1 W at 2.38 Å, where La had 10 O at 2.52 to 2.93 Å (of which 6 O are now 3.45 to 4.66 Å away), and lies 1.7 Å off the site. At a charge of −2, with one unpaired electron and 64% of the atoms' spin on one W, it has 5 O at 1.99 to 2.20 Å and 1 W at 2.40 Å, where La had 10 O at 2.52 to 2.93 Å (of which 6 O are now 3.45 to 4.62 Å away), and lies 1.7 Å off the site.", "At a charge of −3, HSE06 leaves a force of 1.0 eV/Å, net of any in the perfect cell, on an atom of a localised state that misses being stable by 0.34 eV, so that state might gain up to some tenths of an eV by relaxing.", "Places off the site weren't searched at a charge of +3, and so small an ion may lie lower at one. Only the nearest neighbours are listed, so longer bonds may be left out.", "In the study in r²SCAN, the last electron at a charge of −2 is bound hardly more deeply, if at all, than one that traps itself in the perfect crystal, which gains 0.61 eV with its self-interaction avoided. So it may belong or pass to the host, and that charge may not be stable. In such a compound of W, HSE06's gap may be too wide as well as too narrow, and the levels' depths err with it.", "Another form of this crystal is 4 meV per atom lower, so this one may be unstable to a distortion that this supercell can't hold."]}, "run_times": {"this_property": ["Our DFT code, r²SCAN single point (26 atoms, 36 k-points): 26 s on 4 vCPUs (Intel Xeon Platinum 8259CL).", "Our DFT code, HSE06 single point with band energies (26 atoms, 3×3×3 k-mesh, bands at 1 k-point): 2.2 min on 16 vCPUs (AMD EPYC).", "Our DFT code, r²SCAN single point with band energies (26 atoms, 60 k-points, bands at 4 k-points): 65 s on 4 vCPUs (Intel Xeon Platinum 8259CL).", "Our DFT code, r²SCAN DFPT Γ-point phonons, permittivity and Born charges with their ground state (26 atoms, 36 k-points, further k-points of its own for the field's response): 6 s on one H100 GPU.", "pydefect, finite-size charge corrections, 39 runs: 2 to 4 s each on 4 vCPUs, summing to 98 s.", "Its runs, timed or not, include those on the perfect crystal, and the semilocal search for the defect's structures."]}}